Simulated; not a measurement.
{"formula": "LaZnC", "space_group": "C2/m", "property": "plasma frequency and Fermi velocity", "method": {"name": "r²SCAN", "program": "The DFT code and BoltzTraP2 26.3.1", "known_error": "In our tests on 28 metals, its plasma frequencies missed the measured ones by 13% in the median and were mostly too high, most of all in the magnets Fe and FeSn, at 1.7 and 2.6 times the measured."}, "notes": ["BoltzTraP2 interpolated the bands from 1214 irreducible k-points. The sums over the Fermi surface are at 300 K, without spin–orbit coupling. The plasma frequency is Drude's, unscreened. All electrons are taken to have one mean free path λ, which isn't calculated. Correlations that make electrons heavier are left out.", "These are the figures of the magnetic order that is given, and can change much with that order."], "caution": "The crystal's structure or ground state is in some doubt; see the notes after the results.", "structure": {"cell": {"a": 7.722, "b": 4.014, "c": 8.134, "beta": 104.44}, "sites": [["La", "4i", 0.0868, 0, 0.302], ["Zn", "4i", 0.3397, 0, 0.0014], ["C", "4i", 0.4158, 0, 0.4583]], "relaxed_in": "r²SCAN", "starting_structure": "a calculated one from the Alexandria database"}, "values": {"plasma_frequency_eV": 3.56, "rms_fermi_velocity_1e5_m_per_s": 3.57, "resistivity_times_mean_free_path_1e-16_ohm_m2": 16.2, "lowest_plasma_frequency_eV": 2.34, "highest_plasma_frequency_eV": 4.19, "resistivity_times_mean_free_path_along_best_axis_1e-16_ohm_m2": 12.7, "resistivity_times_mean_free_path_along_worst_axis_1e-16_ohm_m2": 32.2, "spin_polarisation_of_current_percent": 0}, "ground_state": {"method": "r²SCAN", "program": "dft", "energy_above_hull_meV_per_atom": 26, "magnetic_order": "ferromagnetic", "kind_of_order_is_decided_in_this_method": false}, "notes_on_the_results": {"notes": ["The plasma frequency is 4.19 eV along b, 3.86 along a and 2.34 normal to the ab plane, with a root mean square of 3.56.", "The resistivity times λ is 12.7 × 10⁻¹⁶ Ω m² along b, 13.3 at 2° from a and 32.2 at 2° from the normal to the ab plane, with a harmonic mean of 16.2.", "The mean plasma frequency is 2.51 eV for the majority spin and 2.51 eV for the minority spin, which add in squares. In these sums the two spins have 0.34 and 0.43 states per eV and atom, with root-mean-square velocities of 3.81 and 3.38 × 10⁵ m/s. With one relaxation time, the current's spin polarisation is 0%.", "The remaining notes are on the crystal's structure and ground state.", "The magnetic order is undecided, since no order with opposed spins was tried. DFT often gives a metal weak moments that the real one lacks, so this one's may not be real."]}, "run_times": {"this_property": ["r²SCAN single point with band energies, 6 runs (6 atoms, 720 k-points, spin-polarised): from 13 s (bands at 164 k-points) to 31 s (bands at 320 k-points) on 16 vCPUs (AMD EPYC), summing to 2.7 min.", "BoltzTraP2, band interpolation and Boltzmann transport, 3 runs (6 atoms, 9 bands): from 5 s (164 irreducible k-points) to 11 s (1,214 irreducible k-points) on 4 vCPUs (Intel Xeon), summing to 22 s.", "Together these used 44 vCPU-minutes."]}}